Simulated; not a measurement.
{"formula": "MgCd", "space_group": "Pmma", "property": "Seebeck coefficient against doping and temperature", "of": {"carriers": "holes"}, "method": {"name": "Boltzmann equation at a constant relaxation time, on HSE06's bands with spin–orbit coupling, as our own script fitted them to its levels and r²SCAN's", "program": "The DFT code and BoltzTraP2 26.3.1", "known_error": "In our tests on five undoped semimetals at 300 K, it had the wrong sign in two, and missed the measured coefficients by 8 to 79 μV/K, while it gave another, Fe₂VAl, a false gap of about 1 eV. In later tests with the DFT code on ScAs and WSi₂, whose bands overlap by over 1 eV, it had the right signs, and missed their small coefficients by up to 7 μV/K. Our only test on a doped crystal whose bands overlap by over 0.1 eV in r²SCAN was Cu₃SbSe₄, which is really a semiconductor, and there it missed measured coefficients by up to 370 μV/K."}, "notes": ["Each mass is that of one parabolic band with as many holes and the same conductivity or Seebeck coefficient. Those are of the holes alone, and count the undoped crystal's own among them.", "The values without an axis are for grains of all orientations side by side.", "While one sign of carrier conducts, the coefficient depends on how the relaxation time changes with energy, and not on its length. The second set of values has scattering in proportion to the density of states, which in doped crystals missed measurements by more, nearly always falling short, and sometimes had the wrong sign. Among undoped semimetals it had the measured sign in CoSi, NbP, NbAs, TaAs and ScAs, but on r²SCAN's bands not in Fe₂VAl.", "Doping only moves the Fermi level in the static crystal's bands, which is crude at 10²¹ per cm³. Phonon drag and polarons are left out, and whether the crystal can be so doped or so heated isn't calculated."], "caution": "Some of these results are doubtful; see the notes after them.", "structure": {"cell": {"a": 4.953, "b": 3.213, "c": 5.248}, "sites": [["Mg", "2e", 0.25, 0, 0.1828], ["Cd", "2f", 0.25, 0.5, 0.6796]], "relaxed_in": "r²SCAN", "starting_structure": "a measured one from the Crystallography Open Database"}, "values": {"seebeck_coefficient_microvolt_per_K": null}, "ground_state": {"method": "r²SCAN", "program": "dft", "energy_above_hull_meV_per_atom": 0, "magnetic_order": "none"}, "notes_on_the_results": {"notes": ["The interpolation misses further points by about 24 meV, which is more than our check allows. So the figures are only a guide, and aren't counted as this crystal's values.", "The bands are r²SCAN's, corrected by a fit to HSE06's own levels at 91 k-points. Near the edges the fit misses a point that is left out of it by about 15 meV, on average.", "The bands have an overlap of 2.60 eV, against an overlap of 2.48 eV in r²SCAN with spin–orbit coupling. A narrow gap or an overlap can change much with the method, and these results with it.", "Within 0.3 eV of their top, the valence bands have maxima at the zone-boundary point k = (0, 0.5, 0) (one valley), at a point near k = (0.06, 0.26, 0.35) (8 valleys, 0.24 eV lower) and at a point near k = (0, 0.27, 0.44) (2 valleys, 0.28 eV lower). Here k is in the reciprocal axes of the conventional cell. Valleys with a barrier of under 15 meV between them count as one.", "BoltzTraP2 interpolated the bands from 679 k-points that symmetry leaves distinct, and misses further points in and around the overlap by about 24 meV.", "If the real crystal has a gap, even HSE06 may leave it too narrow or closed, since the structure was relaxed without one, which can move the bonds that set it.", "The undoped crystal's own electrons and holes change the coefficient by 10 μV/K or more up to 10²¹ per cm³ at 300 K, up to 10²¹ at 600 K and up to 10²¹ at 900 K, and the second set's often at heavier doping and lower temperature too. Those values hang on the overlap, and on giving electrons and holes the same relaxation time.", "The undoped values hang on the overlap, and the coefficient above all on the assumption that electrons and holes have the same relaxation time. At 300 K the two sets disagree even in its sign, so the bands alone don't settle it.", "The highest power factor is sought among the dopings of 10¹⁷ to 10²¹ per cm³ that give the coefficient the carriers' own sign, and leave the Fermi level within 0.5 eV of the overlap. At 600 and 900 K it is still rising at one of those limits. At 300, 600 and 900 K its coefficient is under 100 μV/K in size, so the carriers' own conduction of heat would leave a poor thermoelectric.", "The remaining notes are on the crystal's structure and ground state.", "Only estimates put some other structures of this formula higher, so one may still be lower. They rest on stored DFT results in the DFT code's r²SCAN."]}, "run_times": {"this_property": ["r²SCAN+SOC single point with band energies, 10 runs (4 atoms, 600 k-points): from 6 s (bands at 7 k-points) to 20 s (bands at 133 k-points) on 16 vCPUs, summing to 1.8 min.", "Gaussian-process model of a hybrid's correction to the bands, 4 runs: 1 s each on 4 vCPUs (AMD EPYC), summing to 4 s.", "HSE06+SOC single point with band energies, 3 runs (4 atoms, 64 k-points, light settings): from 39 s to 72 s (both of those: bands at 20 k-points) on 16 vCPUs (Intel Xeon), summing to 2.9 min.", "BoltzTraP2, band interpolation and Boltzmann transport (4 atoms, 8 bands, 679 irreducible k-points): 38 s on 4 vCPUs (AMD EPYC).", "BoltzTraP2, band interpolation and search for valleys (4 atoms, 8 bands, 679 irreducible k-points): 31 s on 4 vCPUs (AMD EPYC).", "Together these used 80 vCPU-minutes."]}}